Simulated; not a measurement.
{"formula": "Ca3MgMnO6", "space_group": "R-3c", "property": "dielectric response", "method": {"name": "r²SCAN+U (U = 1.7 eV on Mn) finite displacements for the vibrations and the Born charges, by forces and Berry phases, and HSE06 perturbation theory for the electronic permittivity, at 0 K, in its magnetic order", "program": "dft", "known_error": "In our tests of this method on magnetic insulators in which HSE06 gave a value, most of them with a U, the electronic permittivity was typically 5% from the measured one (12 crystals, whose mean errors reached 10%), and the static one typically 7% (15, many measured at room temperature, whose mean errors reached 21%)."}, "notes": ["Perturbation theory here doesn't take r²SCAN with spin, so the electronic permittivity is HSE06's, on the same structure.", "The indices and the reflectance, at normal incidence, hold well below the gap and above the vibrations, and the polarisability is by Clausius and Mossotti's relation. A single permittivity is a mean over directions, and the single index and the reflectance follow from the mean electronic permittivity. The principal indices are listed lowest first, and the birefringence is their spread.", "Tensors have x along a and y in the plane of a and b, and a Born tensor is that of the atom at its site's listed position, with a row for each direction of the field.", "The listed frequencies are harmonic, at Γ and transverse, with each degenerate set given once. Stability away from Γ wasn't calculated.", "The remaining notes are on the crystal's structure and ground state.", "In our tests on oxides, the gap in r²SCAN with a U missed measured ones by 0.5 eV on average, and was about as often too wide as too narrow.", "r²SCAN+U can choose the wrong magnetic order, or give one to a crystal that really has none."], "structure": {"cell": {"a": 9.13, "c": 10.518}, "sites": [["Ca", "18e", 0.3632, 0, 0.25], ["Mg", "6a", 0, 0, 0.25], ["Mn", "6b", 0, 0, 0], ["O", "36f", 0.025, 0.1774, 0.3905]], "relaxed_in": "r²SCAN+U (U = 1.7 eV on Mn)", "starting_structure": "a guess, made by putting other elements into another crystal's structure, and relaxing or resizing it with learned potentials"}, "values": {"static_permittivity": 13.7, "electronic_permittivity": 3.98, "ionic_permittivity": 9.74, "refractive_index": 1.99, "principal_refractive_indices": [1.983, 1.983, 2.019], "birefringence": 0.037, "reflectance_below_the_gap": 0.11, "electronic_polarisability_Å3_per_formula_unit": 15.1, "static_permittivity_tensor": [[14.0, 0, 0], [0, 14.0, 0], [0, 0, 13.0]], "electronic_permittivity_tensor": [[3.93, 0, 0], [0, 3.93, 0], [0, 0, 4.08]], "born_charges_e": [{"site": "Ca", "mean": 2.53, "tensor": [[2.58, 0, 0], [0, 2.75, 0.36], [0, 0.32, 2.27]]}, {"site": "Mg", "mean": 1.87, "tensor": [[1.37, 0, 0], [0, 1.37, 0], [0, 0, 2.85]]}, {"site": "Mn", "mean": 3.66, "tensor": [[3.5, 0.02, 0], [-0.02, 3.5, 0], [0, 0, 3.99]]}, {"site": "O", "mean": -2.19, "tensor": [[-1.81, 0.46, -0.28], [0.34, -2.48, 0.66], [-0.36, 0.77, -2.27]]}], "infrared_active_frequencies_cm-1": [177, 181, 198, 214, 237, 256, 261, 298, 343, 392, 399, 424, 455, 481, 512, 539, 580], "permittivity_that_each_adds": [0.16, 0.17, 0.04, 0.54, 1.31, 3.6, 0.02, 0.15, 0.02, 2.0, 0.04, 0.02, 0.5, 0.0, 0.41, 0.28, 0.48], "other_optical_frequencies_cm-1": [176, 182, 184, 204, 206, 228, 229, 230, 249, 273, 295, 296, 312, 341, 383, 413, 454, 465, 499, 535, 540, 578, 586, 671, 676], "highest_polar_longitudinal_frequency_cm-1": 705}, "ground_state": {"method": "r²SCAN+U", "program": "dft", "energy_above_hull_meV_per_atom": 0, "magnetic_order": "antiferromagnetic"}, "notes_on_the_results": {"notes": ["Of the 9.74 that the ions add to the mean permittivity, 3.60 comes from the vibration at 256 cm⁻¹ (kinetic energy 54% Ca, 27% O and 19% Mg), 2.00 from that at 392 cm⁻¹ (49% Mg and 45% O) and 1.31 from that at 237 cm⁻¹ (34% Ca, 28% O, 25% Mn and 13% Mg). The lowest vibration that adds 0.1 or more is at 177 cm⁻¹ (70% Ca, 18% O and 11% Mn), and adds 0.16. The polar vibrations' mean frequency, weighted by what each adds and taken over inverse squares, is 281 cm⁻¹.", "The lowest optical vibration's kinetic energy is 51% Ca, 26% Mg and 22% O, and the highest one's 100% O.", "The structure's symmetry forbids piezoelectricity.", "For comparison, the crystal was relaxed again and calculated wholly in PBEsol, with a U of 3.9 eV on Mn. Its volume there is 1.1% smaller. Its gap on the k-mesh is then 2.68 eV. That gives a mean electronic permittivity of 4.59 and a static one of 14.9, with the lowest vibration at 169 cm⁻¹. That relaxation, and any run in PBEsol with phonons or Berry phases, count in this record's times, but not in its values."]}, "run_times": {"this_property": ["r²SCAN+U finite-difference Γ-point phonons with their ground state (22 atoms, 54 k-points, spin-polarised): 3.5 min on 16 vCPUs (AMD EPYC).", "r²SCAN+U single point with Berry-phase polarisation (22 atoms, 4×4×4 k-mesh, spin-polarised): 17 s on 4 vCPUs (AMD EPYC).", "r²SCAN+U single point with Berry-phase polarisation, 12 runs (22 atoms, 4×4×4 k-mesh, spin-polarised): 17 to 26 s each on 16 vCPUs, summing to 4.1 min.", "HSE06 single point (22 atoms, 3×3×3 k-mesh, spin-polarised): 33 s on 16 vCPUs (AMD EPYC).", "HSE06 DFPT permittivity and Born charges with their ground state (22 atoms, 3×3×3 k-mesh, further k-points of its own for the field's response, spin-polarised): 2.6 min on 32 vCPUs (AMD EPYC).", "PBEsol+U single point (22 atoms, 54 k-points, spin-polarised): 16 s on 4 vCPUs (AMD EPYC).", "PBEsol+U single point (22 atoms, 160 k-points, spin-polarised): 12 s on 16 vCPUs (AMD EPYC).", "PBEsol+U relaxation (22 atoms, 54 k-points, spin-polarised, 5 steps): 10 s on 16 vCPUs (AMD EPYC).", "PBEsol+U single point with band energies, 3 runs (22 atoms, 160 k-points, spin-polarised): from 12 s (bands at 19 k-points) to 17 s (bands at 46 k-points) on 16 vCPUs (AMD EPYC), summing to 44 s.", "PBEsol+U DFPT Γ-point phonons, permittivity and Born charges with their ground state (22 atoms, 54 k-points, further k-points of its own for the field's response, spin-polarised): 77 s on 16 vCPUs (AMD EPYC).", "Together these used 4.2 vCPU-hours."]}}